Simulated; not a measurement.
{"formula": "Cs2TlVBr6", "space_group": "Fm-3m", "property": "band gap", "method": {"name": "HSE06, without phonons or spin–orbit coupling, but for the values that name the coupling", "program": "dft", "known_error": "In our tests on 44 magnetic insulators of 3d metals, HSE06 missed the measured gap, mostly an edge of absorption, by 0.7 eV on average, and was usually too wide."}, "notes": ["Whether the gap is direct is judged in the zone of the magnetic cell, which is twice as large as the crystal's primitive cell and folds its bands.", "HSE06 can hold up moments and open a false gap in a compound that is really a metal, as many with one d electron or a mixed valence are.", "That is with the moments along c, and is only an estimate, since a magnet's band edges may be other states in the two methods.", "The remaining notes are on the crystal's structure and ground state.", "r²SCAN+U+rVV10 can choose the wrong magnetic order, or give one to a crystal that really has none."], "structure": {"cell": {"a": 11.264}, "sites": [["Cs", "8c", 0.25, 0.25, 0.25], ["Tl", "4a", 0, 0, 0], ["V", "4b", 0.5, 0.5, 0.5], ["Br", "24e", 0.274, 0, 0]], "relaxed_in": "r²SCAN+U+rVV10 (U = 1 eV on V)", "starting_structure": "a calculated one from the Alexandria database"}, "values": {"band_gap_eV": 2.3, "gap_type": "indirect", "least_direct_gap_eV": 2.34, "band_gap_with_spin_orbit_eV": 2.26, "sizes_of_the_largest_moments_within_atomic_spheres_μB": {"V": 1.85}}, "ground_state": {"method": "r²SCAN+U+rVV10", "program": "dft", "energy_above_hull_meV_per_atom": 30, "band_gap_eV": 1.49, "band_gap_with_spin_orbit_eV": 1.45, "magnetic_order": "antiferromagnetic"}, "notes_on_the_results": {"notes": ["The gap with spin–orbit coupling is HSE06's, less the 0.04 eV that the coupling takes from the gap in r²SCAN+U+rVV10 on this structure."]}, "run_times": {"this_property": ["HSE06 single point with band energies (20 atoms, 15 k-points, bands at 7 k-points, spin-polarised): 60 s on 32 vCPUs (Intel Xeon)."]}}